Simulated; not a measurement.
{"formula": "KCuMnS2", "space_group": "Cmme", "property": "relaxed structure and formation energy", "method": {"name": "r²SCAN", "program": "dft", "known_error": "On compounds other than oxides and halides in our tests, it missed measured formation enthalpies by 0.06 eV per atom and volumes by 1.6% on average. Its competing phases and elements may have used any of our builds. Put on one zero, their energies agreed within 0.13 meV per atom in nine of ten, but about one magnetic run in fifty ended in another state."}, "notes": ["A learned potential took the relaxation's first steps, and DFT finished it. No distortion of lower symmetry was looked for, except any that an order of spins or orbitals brings, so the crystal may be unstable against one.", "The hull is built from a list of measured and predicted phases of these elements, in the same method. Most of those were relaxed by a learned potential and then loosely by DFT, which in a few left the potential's cell as it was.", "In our tests the cohesive energies of 22 transition metals missed by 0.4 eV per atom on average, and a compound carries its elements' errors in proportion.", "The formation energy is relative to bcc K, fcc Cu, antiferromagnetic δ-Mn (lower in r²SCAN than its usual form) and orthorhombic S₈.", "Its gap is called direct or indirect in the zone of the magnetic cell, which is twice as large as the crystal's primitive cell and folds its bands.", "r²SCAN can choose the wrong magnetic order, or give one to a crystal that really has none."], "caution": "Some of these results are doubtful; see the notes after them.", "structure": {"cell": {"a": 5.807, "b": 13.477, "c": 5.555}, "sites": [["K", "4g", 0, 0.25, 0.2381], ["Cu", "4c", 0, 0, 0], ["Mn", "4b", 0.25, 0, 0.5], ["S", "8m", 0, 0.11, 0.7208]], "relaxed_in": "r²SCAN", "before_relaxation": {"source": "a calculated one from the Alexandria database", "space_group": "Cmme", "cell": {"a": 6.145, "b": 13.711, "c": 5.431}, "sites": [["K", "4g", 0, 0.25, 0.2335], ["Cu", "4c", 0, 0, 0], ["Mn", "4b", 0.25, 0, 0.5], ["S", "8m", 0, 0.1103, 0.7169]]}}, "values": {"formation_energy_eV_per_atom": -1.019, "energy_above_hull_meV_per_atom": 17, "cohesive_energy_eV_per_atom": 3.8, "band_gap_eV": 1.91, "gap_is_direct": false, "least_direct_gap_eV": 1.94, "density_g_per_cm3": 3.39, "volume_Å3_per_atom": 21.74, "magnetic_order": "antiferromagnetic", "kind_of_order_is_decided_in_this_method": true, "net_moment_μB_per_formula_unit": 0.0, "dimensions_of_bonding": 3, "is_polar": false, "nearest_neighbours_Å": {"Cu–S": 2.15, "Mn–S": 2.41, "K–S": 3.28}, "neighbours": {"K": "8 S (2 at 3.28, 2 at 3.44 and 4 at 3.47 Å) [KS₈ cube]", "Cu": "2 S at 2.15 Å (180° apart) and 2 Cu at 2.90 Å", "Mn": "4 S at 2.41 Å and 2 Mn at 2.90 Å [MnS₄ tetrahedron, angles 104 to 119°]", "S": "1 Cu at 2.15 Å, 2 Mn at 2.41 Å and 4 K (1 at 3.28, 1 at 3.44 and 2 at 3.47 Å)"}, "shortest_distances_of_other_pairs_Å": {"Cu–Mn": 3.13, "K–Cu": 3.62, "K–K": 3.93, "K–Mn": 3.95}, "lowest_mixture_of_other_formulas": [{"formula": "K2Mn3S4", "space_group": "P2/c", "share_of_atoms": 0.6, "formation_energy_eV_per_atom": -1.301, "structure_is_from": "the Materials Project"}, {"formula": "KCu3S2", "space_group": "P-3m1", "share_of_atoms": 0.4, "formation_energy_eV_per_atom": -0.597, "structure_is_by_analogy": true}], "energy_above_that_mixture_meV_per_atom": 0}, "notes_on_the_results": {"notes": ["Through its 4 S, Mn shares edges with 2 Mn. That count leaves out K and Cu.", "The crystal lies 17 meV per atom above another structure of this formula, one from our own calculations in space group I-4m2. That structure has a formation energy of −1.036 eV per atom and 20.4 Å³ per atom, and is listed with 5 atoms in its primitive cell. On its own mesh of k-points, that structure's gap is 2.1 eV in r²SCAN (a full calculation may find another magnetic order, and a gap that differs by about 1 eV).", "The KCu₃S₂ in the mixture lies 23 meV per atom below a measured form, which is in space group C2/m (COD 7221193).", "Without a U, the gap in r²SCAN of a compound with moments on an open d shell can be several times too narrow."]}, "run_times": {"relaxation_and_ground_state": ["The learned potential PET-OMat, first guess at the structure, which DFT may not use (10 atoms): 10 s on 4 vCPUs (AMD EPYC).", "r²SCAN single point, 18 runs (spin-polarised): from 10 s (10 atoms, 48 k-points, light settings) to 67 s (10 atoms, 192 k-points) on 4 vCPUs (Intel Xeon), summing to 8.3 min.", "r²SCAN single point, 8 runs (20 atoms, spin-polarised): from 7 s (18 k-points, light settings) to 31 s (96 k-points, light settings) on 16 vCPUs (Intel Xeon), summing to 2.5 min.", "r²SCAN relaxation, 3 runs (spin-polarised): from 10 s (10 atoms, 48 k-points, 5 steps) to 28 s (20 atoms, 24 k-points, 7 steps) on 16 vCPUs (Intel Xeon), summing to 53 s.", "r²SCAN single point with band energies, 2 runs (20 atoms, 96 k-points, spin-polarised): 32 s (bands at 8 k-points) and 37 s (bands at 49 k-points) on 16 vCPUs (Intel Xeon).", "Together these used 1.8 vCPU-hours."]}}